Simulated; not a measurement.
{"formula": "SrGa2Te4", "space_group": "I422", "property": "Seebeck coefficient against doping and temperature", "of": {"carriers": "holes"}, "method": {"name": "Boltzmann equation at a constant relaxation time, on r²SCAN's bands with spin–orbit coupling and without rVV10", "program": "The DFT code and BoltzTraP2 26.3.1", "known_error": "In our tests on 18 doped crystals with gaps under 1 eV in r²SCAN, it missed 76 measured coefficients by 24 μV/K in the median, and nine in ten by under 100."}, "notes": ["BoltzTraP2 interpolated the bands from 109 k-points that symmetry leaves distinct, and misses further points near the edges by about 1 meV.", "The undoped values hang on the gap, and the coefficient above all on the assumption that electrons and holes have the same relaxation time. At 300 K they hold only for a perfect crystal, since a real one's defects can outnumber so few carriers.", "Each mass is that of one parabolic band with as many holes and the same conductivity or Seebeck coefficient. Those are of the holes alone, and count the undoped crystal's own among them.", "The values without an axis are for grains of all orientations side by side.", "While one sign of carrier conducts, the coefficient depends on how the relaxation time changes with energy, and not on its length. The second set of values has scattering in proportion to the density of states, which in doped crystals missed measurements by more, nearly always falling short, and sometimes had the wrong sign.", "Doping only moves the Fermi level in the static crystal's bands, which is crude at 10²¹ per cm³. Phonon drag and polarons are left out, and whether the crystal can be so doped or so heated isn't calculated.", "The remaining notes are on the crystal's structure and ground state.", "Without spin–orbit coupling, a narrow gap in r²SCAN+rVV10 of a compound of Sb, Te, Hg or Tl can be too wide as well as too narrow.", "With spin–orbit coupling a gap in r²SCAN+rVV10 is usually too narrow, so it needn't be nearer the real one than the gap without."], "caution": "Some of these results are doubtful; see the notes after them.", "values": {"net_doping_per_cm3": [1e+18, 1e+19, 1e+20, 1e+21], "seebeck_coefficient_microvolt_per_K": {"300 K": [439, 249, 103, 49], "600 K": [232, 361, 192, 87], "900 K": [-99, 227, 256, 117]}, "seebeck_coefficient_with_scattering_by_density_of_states_microvolt_per_K": {"300 K": [355, 168, 37, 20], "600 K": [-235, 236, 101, 32], "900 K": [-266, -190, 131, 45]}, "seebeck_coefficient_by_axis_microvolt_per_K": {"a": {"300 K": [468, 281, 141, 50], "600 K": [87, 402, 233, 91], "900 K": [-168, 167, 285, 122]}, "c": {"300 K": [430, 239, 86, 47], "600 K": [338, 341, 168, 83], "900 K": [-5, 278, 234, 111]}}, "conductivity_over_relaxation_time_1e18_per_ohm_m_s": {"300 K": [0.062, 0.59, 4.5, 26], "600 K": [0.072, 0.43, 3.7, 25], "900 K": [0.46, 0.49, 3.2, 24]}, "conductivity_over_relaxation_time_by_axis_1e18_per_ohm_m_s": {"a": {"300 K": [0.022, 0.21, 2.1, 21], "600 K": [0.046, 0.22, 2.1, 20], "900 K": [0.39, 0.34, 2.1, 19]}, "c": {"300 K": [0.14, 1.3, 9.2, 36], "600 K": [0.12, 0.86, 6.9, 36], "900 K": [0.58, 0.79, 5.4, 35]}}, "undoped_seebeck_coefficient_microvolt_per_K": {"300 K": -212, "600 K": -164, "900 K": -136}, "undoped_seebeck_coefficient_with_scattering_by_density_of_states_microvolt_per_K": {"300 K": -592, "600 K": -357, "900 K": -262}, "undoped_seebeck_coefficient_by_axis_microvolt_per_K": {"a": {"300 K": -524, "600 K": -279, "900 K": -195}, "c": {"300 K": 116, "600 K": -16, "900 K": -51}}, "undoped_conductivity_over_relaxation_time_1e18_per_ohm_m_s": {"300 K": 0.00056, "600 K": 0.073, "900 K": 0.49}, "undoped_conductivity_over_relaxation_time_by_axis_1e18_per_ohm_m_s": {"a": {"300 K": 0.00043, "600 K": 0.062, "900 K": 0.43}, "c": {"300 K": 0.00082, "600 K": 0.096, "900 K": 0.6}}, "undoped_carriers_of_each_sign_per_cm3": {"300 K": 3000000000000000.0, "600 K": 4.5e+17, "900 K": 3.3e+18}, "fermi_level_below_the_valence_band_top_eV": {"300 K": [-0.07, 0.0, 0.09, 0.29], "600 K": [-0.2, -0.08, 0.05, 0.28], "900 K": [-0.27, -0.19, -0.01, 0.25]}, "conductivity_mass_in_electron_masses": {"300 K": [0.46, 0.48, 0.63, 1.1], "600 K": [0.65, 0.66, 0.76, 1.1], "900 K": [0.83, 0.83, 0.89, 1.2]}, "seebeck_mass_in_electron_masses": {"300 K": [0.65, 0.67, 0.81, 1.6], "600 K": [0.86, 0.87, 0.97, 1.5], "900 K": [1.1, 1.1, 1.1, 1.5]}, "highest_power_factor_over_relaxation_time_1e10_W_per_m_K2_s": {"300 K": 6.1, "600 K": 19, "900 K": 33}, "doping_at_that_power_factor_per_cm3": {"300 K": 1e+21, "600 K": 1e+21, "900 K": 8e+20}, "seebeck_coefficient_at_that_power_factor_microvolt_per_K": {"300 K": 49, "600 K": 87, "900 K": 127}, "with_a_coefficient_of_at_least_100_microvolt_per_K": {"highest_power_factor_over_relaxation_time_1e10_W_per_m_K2_s": {"300 K": 4.9, "600 K": 19}, "doping_at_that_power_factor_per_cm3": {"300 K": 6e+19, "600 K": 7e+20}, "seebeck_coefficient_at_that_power_factor_microvolt_per_K": {"300 K": 130, "600 K": 101}}, "gap_of_these_bands_eV": 0.39}, "structure": {"cell": {"a": 8.256, "c": 6.685}, "sites": [["Sr", "2a", 0, 0, 0], ["Ga", "4c", 0, 0.5, 0], ["Te", "8j", 0.1747, 0.6747, 0.25]], "relaxed_in": "r²SCAN+rVV10", "starting_structure": "a calculated one from the Materials Project"}, "ground_state": {"method": "r²SCAN+rVV10", "program": "dft", "energy_above_hull_meV_per_atom": 11, "magnetic_order": "none"}, "notes_on_the_results": {"notes": ["The undoped crystal's own electrons and holes change the coefficient by 10 μV/K or more up to 10¹⁸ per cm³ at 600 K and up to 10¹⁹ at 900 K, and the second set's often at heavier doping and lower temperature too. Those values, of which some even have their sign reversed, hang on the gap, and on giving electrons and holes the same relaxation time. r²SCAN usually makes a gap too narrow. HSE06 gives these bands a gap of 0.71 eV.", "The bands have a gap of 0.39 eV, against a gap of 0.57 eV without spin–orbit coupling.", "Within 0.3 eV of their top, the valence bands have maxima at Γ (one valley) and at Γ (one valley, 0.22 eV lower).", "The highest power factor is sought among the dopings of 10¹⁷ to 10²¹ per cm³ that give the coefficient the carriers' own sign, and leave the Fermi level within 0.5 eV of the gap. At 300 and 600 K it is still rising at one of those limits. At 300 and 600 K its coefficient is under 100 μV/K in size, so the carriers' own conduction of heat would leave a poor thermoelectric.", "The remaining notes are on the crystal's structure and ground state.", "The crystal lies 11 meV per atom above another structure of this formula, a measured one (COD 1536651) in space group Cccm."]}, "run_times": {"this_property": ["r²SCAN single point, 2 runs (7 atoms): 6 s (45 k-points) and 11 s (192 k-points) on 4 vCPUs (AMD EPYC).", "r²SCAN single point with band energies, 2 runs (7 atoms, 96 k-points): 9 s (bands at 6 k-points) and 18 s (bands at 59 k-points) on 4 vCPUs (AMD EPYC).", "r²SCAN+SOC single point with band energies, 3 runs (7 atoms, 96 k-points): from 17 s (bands at 27 k-points) to 36 s (bands at 37 k-points) on 16 vCPUs, summing to 75 s.", "BoltzTraP2, band interpolation and Boltzmann transport (7 atoms, 10 bands, 109 irreducible k-points): 6 s on 4 vCPUs (AMD EPYC).", "BoltzTraP2, band interpolation and search for valleys (7 atoms, 10 bands, 109 irreducible k-points): 2 s on 4 vCPUs (AMD EPYC).", "Together these used 23 vCPU-minutes."]}}